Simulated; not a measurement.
{"formula": "BiPS4", "space_group": "Ibca", "property": "self-trapping of a carrier as a small polaron", "of": {"carrier": "electron"}, "method": {"name": "r²SCAN+rVV10 supercell at one k-point, searched from several distortions in PBEsol, with the carrier's self-interaction avoided by taking its energy from an orbital of the distorted, neutral cell and its forces from a run with a twentieth of it", "program": "VASP 6.6.1, with our DFT code for the permittivities", "known_error": "In 34 cases in oxides and halides, of which only three were free holes, it agreed with measurement on whether a carrier traps itself."}, "notes": ["A starting distortion around a single atom was calculated for Bi, and for no other element.", "Only a few of the crystal's bonds and sites were distorted, so a trap elsewhere isn't ruled out.", "The values leave out spin–orbit coupling.", "The remaining notes are on the crystal's structure and ground state.", "Without spin–orbit coupling, the gap in r²SCAN+rVV10 of a compound of Pb, Bi or Po can be far wider than the real one, as it is in PbTe and Bi₂Te₃.", "With spin–orbit coupling a gap in r²SCAN+rVV10 is usually too narrow, so it needn't be nearer the real one than the gap without."], "caution": "The crystal's structure or ground state is in some doubt; see the notes after the results.", "values": {"trapping_energy_eV": 0.0}, "structure": {"cell": {"a": 11.058, "b": 10.6, "c": 19.535}, "sites": [["Bi", "8e", 0, 0.25, 0.1059], ["Bi", "8e", 0, 0.25, 0.3624], ["P", "8c", 0.0366, 0, 0.25], ["P", "8d", 0.25, 0.2814, 0], ["S", "16f", 0.0707, 0.0046, 0.6646], ["S", "16f", 0.0958, 0.1108, 0.4964], ["S", "16f", 0.1409, 0.1584, 0.2578], ["S", "16f", 0.2404, 0.1738, 0.0864]], "relaxed_in": "r²SCAN+rVV10", "starting_structure": "a measured one from the Crystallography Open Database"}, "ground_state": {"method": "r²SCAN+rVV10", "program": "our DFT code", "energy_above_hull_meV_per_atom": 0, "magnetic_order": "none"}, "notes_on_the_results": {"notes": ["The supercell has 48 atoms, and its images lie 10.6 Å apart. In that cell, at one mean-value k-point, away from Γ, VASP relaxed four starting distortions with PBEsol, in which none bound the electron, and then the likeliest of them with r²SCAN+rVV10. In r²SCAN+rVV10, at that k-point, the undistorted cell's lowest empty orbital is 62% on Bi, 31% on S and 7% on P, counting only what lies within spheres about the atoms, which would miss much of it if it is s-like.", "No self-trapped electron was found. From the likeliest starting structure it spread too far to count as localised in both functionals, even when the forces that it exerts on the atoms were artificially increased. So the trapping energy is given as 0. A large polaron, wider than the cell, isn't ruled out.", "The remaining notes are on the crystal's structure and ground state.", "An estimate puts this formula's other structure higher. It rests on a stored DFT result in our DFT code's r²SCAN+D4, shifted by a fit to the scale of our DFT code's r²SCAN+rVV10. Only the shift depends on a structure that a learned potential relaxed.", "The ground state's band edges weren't searched for again with spin–orbit coupling, so its gap with that may be too wide."]}, "run_times": {"this_property": ["Our DFT code, r²SCAN single point (48 atoms, 12 k-points): 49 s on 4 vCPUs (AMD EPYC).", "Our DFT code, r²SCAN single point (48 atoms, 32 k-points): 18 s on 16 vCPUs (AMD EPYC).", "Our DFT code, r²SCAN single point with band energies, 3 runs (48 atoms, 12 k-points): from 14 s (bands at 4 k-points) to 41 s (bands at 37 k-points) on 16 vCPUs (AMD EPYC), summing to 73 s.", "Our DFT code, r²SCAN DFPT Γ-point phonons, permittivity and Born charges with their ground state (48 atoms, 16 k-points, further k-points of its own for the field's response): 6.0 min on 16 vCPUs (AMD EPYC).", "Our DFT code, r²SCAN DFPT Γ-point phonons with their ground state (48 atoms, 72 k-points): 21 min on 16 vCPUs (AMD EPYC).", "pydefect, finite-size charge corrections, 2 runs: 2 s each on 4 vCPUs (AMD EPYC)."]}}